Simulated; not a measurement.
{"series": "ScI2* + H* → ScI* + HI*, on the clean faces of conductors", "what_changes": "the face", "about": "These values are gathered from the members' own records, and the series may have further members that aren't given here. A pair of members is compared in the methods that have both. The methods disagree on it if two put it in opposite orders, each by more than any stated margin, and it's otherwise too close to tell if one is within that margin. Signs are counted likewise. A percentage is null where the mean size is within the margin. Agreement between methods doesn't show that they're right.", "quantities": [{"quantity": "the reaction's energy, in eV", "methods_and_checks": ["Plane-wave PAW DFT. rev-vdW-DF2 made the structures and vibrations, from starts that learned potentials proposed, and r²SCAN+rVV10, optB88-vdW and RPBE are single points on those structures. optB88-vdW is close kin to rev-vdW-DF2, so their agreement shows little, and RPBE has no dispersion, so it binds large fragments too weakly. A star marks what is adsorbed. Each fragment is alone in its cell on a clean face, where a film that grows is crowded and rough. Energies are electronic, with no zero-point energy unless they say so. Against 9 binding energies of H, O and small molecules on Ru, Rh and Ir, derived from measurements, the mean absolute error was 0.33 eV (29% of the mean size) in rev-vdW-DF2, 0.49 (43%) in r²SCAN+rVV10, 0.33 (29%) in optB88-vdW and 0.29 (25%) in RPBE. In rev-vdW-DF2, all of them were too strong. RPBE's error is mostly that of NH₃ and two alkanes, which it binds too weakly or not at all. In rev-vdW-DF2, 7 differences between them of over 0.2 eV (0.61 on average) were 25% off, and 100% had the right sign. So rev-vdW-DF2 missed our pass mark (0.2 eV and 25%, with differences under 50% off and 85% right in sign). Trends between faces are barely tested. No measured case had a halogen, a precursor or a large ligand, or was on Mo or a compound. In all 26 whole reactions that were checked against tabulated enthalpies (of metal halides, carbonyls and RuO₄), all four methods put the way from the gaseous precursor to the film too far uphill, by a mean 1.6 to 1.9 eV a molecule (47% to 57% of the mean size). Their spread doesn't show this error, and how it's shared among the steps is unknown."], "members": [{"member": "Al₃Sc(111)", "rev-vdW-DF2": 2.61, "r²SCAN+rVV10": 2.82, "optB88-vdW": 2.68, "RPBE": 2.48}, {"member": "ScSi(010)", "rev-vdW-DF2": 3.03, "r²SCAN+rVV10": 3.3, "optB88-vdW": 3.13, "RPBE": 3.05}], "agreement": {"margin": 0.05, "all methods but RPBE": {"on_each_member's_sign": {"agree": 2, "disagree": 0}, "on_each_pair's_order": {"agree": 1, "disagree": 0}}, "all methods": {"on_each_member's_sign": {"agree": 2, "disagree": 0}, "on_each_pair's_order": {"agree": 1, "disagree": 0}}, "r²SCAN+rVV10 against rev-vdW-DF2": {"on_each_member's_sign": {"agree": 2, "disagree": 0}, "on_each_pair's_order": {"agree": 1, "disagree": 0}, "mean_difference": 0.24, "mean_absolute_difference_as_percent_of_the_mean_size": 8.5, "mean_absolute_difference_in_changes_between_members_as_percent_of_their_mean_size": 14.3}, "optB88-vdW against rev-vdW-DF2": {"on_each_member's_sign": {"agree": 2, "disagree": 0}, "on_each_pair's_order": {"agree": 1, "disagree": 0}, "mean_difference": 0.085, "mean_absolute_difference_as_percent_of_the_mean_size": 3.0, "mean_absolute_difference_in_changes_between_members_as_percent_of_their_mean_size": 7.1}, "RPBE against rev-vdW-DF2": {"on_each_member's_sign": {"agree": 2, "disagree": 0}, "on_each_pair's_order": {"agree": 1, "disagree": 0}, "mean_difference": -0.055, "mean_absolute_difference_as_percent_of_the_mean_size": 2.7, "mean_absolute_difference_in_changes_between_members_as_percent_of_their_mean_size": 35.7}}}, {"quantity": "the barrier, as the rise from the reactants to the highest of them, the top and the products, in eV", "methods_and_checks": ["Plane-wave PAW DFT. rev-vdW-DF2 made the structures and vibrations, from starts that learned potentials proposed, and r²SCAN+rVV10, optB88-vdW and RPBE are single points on those structures. optB88-vdW is close kin to rev-vdW-DF2, so their agreement shows little, and RPBE has no dispersion, so it binds large fragments too weakly. A star marks what is adsorbed. Each fragment is alone in its cell on a clean face, where a film that grows is crowded and rough. Energies are electronic, with no zero-point energy unless they say so. Against 15 barriers of small molecules on Ru, Rh, Ir and NiAl, derived from measurements (three are those of functionals that match molecular beams, one of them RPBE), the mean absolute error was 0.41 eV (46% of the mean size) in rev-vdW-DF2, 0.50 (55%) in r²SCAN+rVV10, 0.35 (39%) in optB88-vdW and 0.16 (18%) in RPBE. On average rev-vdW-DF2 put the 7 from the gas 0.56 eV (77%) too low, the 5 splittings on the surface 0.29 eV (31%) too low and the 3 recombinations 0.28 eV (22%) too high. In rev-vdW-DF2, 29 differences between them of over 0.2 eV (0.87 on average) were 58% off, and 86% had the right sign. So rev-vdW-DF2 missed our pass mark (0.2 eV and 25%, with differences under 50% off and 85% right in sign). RPBE met it. Trends between faces are barely tested. No measured case had a halogen, a precursor or a large ligand, or was on Mo or a silicide. In all 26 whole reactions that were checked against tabulated enthalpies (of metal halides, carbonyls and RuO₄), all four methods put the way from the gaseous precursor to the film too far uphill, by a mean 1.6 to 1.9 eV a molecule (47% to 57% of the mean size). Their spread doesn't show this error, and how it's shared among the steps is unknown."], "members": [{"member": "Al₃Sc(111)", "note": "On the lowest proposed path DFT found no saddle, and its products relaxed straight back to the reactants. The path may rise further, so the barrier is a lower bound for it.", "rev-vdW-DF2": 2.61, "r²SCAN+rVV10": 2.82, "optB88-vdW": 2.68, "RPBE": 2.48}, {"member": "ScSi(010)", "note": "On the lowest proposed path DFT found no saddle, and its products relaxed straight back to the reactants. The path may rise further, so the barrier is a lower bound for it. The minimum just before the top, with the reactants side by side, lies 0.73 eV below them apart, so the barrier from there is that much higher.", "rev-vdW-DF2": 3.03, "r²SCAN+rVV10": 3.3, "optB88-vdW": 3.13, "RPBE": 3.05}], "agreement": {"margin": 0.05, "all methods but RPBE": {"on_each_member's_sign": {"agree": 2, "disagree": 0}, "on_each_pair's_order": {"agree": 1, "disagree": 0}}, "all methods": {"on_each_member's_sign": {"agree": 2, "disagree": 0}, "on_each_pair's_order": {"agree": 1, "disagree": 0}}, "r²SCAN+rVV10 against rev-vdW-DF2": {"on_each_member's_sign": {"agree": 2, "disagree": 0}, "on_each_pair's_order": {"agree": 1, "disagree": 0}, "mean_difference": 0.24, "mean_absolute_difference_as_percent_of_the_mean_size": 8.5, "mean_absolute_difference_in_changes_between_members_as_percent_of_their_mean_size": 14.3}, "optB88-vdW against rev-vdW-DF2": {"on_each_member's_sign": {"agree": 2, "disagree": 0}, "on_each_pair's_order": {"agree": 1, "disagree": 0}, "mean_difference": 0.085, "mean_absolute_difference_as_percent_of_the_mean_size": 3.0, "mean_absolute_difference_in_changes_between_members_as_percent_of_their_mean_size": 7.1}, "RPBE against rev-vdW-DF2": {"on_each_member's_sign": {"agree": 2, "disagree": 0}, "on_each_pair's_order": {"agree": 1, "disagree": 0}, "mean_difference": -0.055, "mean_absolute_difference_as_percent_of_the_mean_size": 2.7, "mean_absolute_difference_in_changes_between_members_as_percent_of_their_mean_size": 35.7}}}]}